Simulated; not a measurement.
{"formula": "MoFeSb", "space_group": "F-43m", "property": "plasma frequency and Fermi velocity", "method": {"name": "r²SCAN", "program": "The DFT code and BoltzTraP2 26.3.1", "known_error": "In our tests on 28 metals, its plasma frequencies missed the measured ones by 13% in the median and were mostly too high, most of all in the magnets Fe and FeSn, at 1.7 and 2.6 times the measured."}, "notes": ["BoltzTraP2 interpolated the bands from 816 irreducible k-points. The sums over the Fermi surface are at 300 K, without spin–orbit coupling. The plasma frequency is Drude's, unscreened. All electrons are taken to have one mean free path λ, which isn't calculated. Correlations that make electrons heavier are left out.", "These are the figures of the magnetic order that is given, and can change much with that order.", "The remaining notes are on the crystal's structure and ground state.", "r²SCAN puts the magnetic metals Cr, Fe and Co too low in energy beside many of their compounds, so one that has been made can seem unstable, most of all where that element is among its competing phases.", "r²SCAN can give a metal moments that are too large, or that the real one lacks, and can choose the wrong order."], "structure": {"cell": {"a": 5.856}, "sites": [["Mo", "4a", 0, 0, 0], ["Fe", "4c", 0.25, 0.25, 0.25], ["Sb", "4b", 0.5, 0.5, 0.5]], "relaxed_in": "r²SCAN", "starting_structure": "a calculated one from the Open Quantum Materials Database"}, "values": {"plasma_frequency_eV": 2.54, "rms_fermi_velocity_1e5_m_per_s": 2.28, "resistivity_times_mean_free_path_1e-16_ohm_m2": 19.9, "spin_polarisation_of_current_percent": 54}, "ground_state": {"method": "r²SCAN", "program": "dft", "energy_above_hull_meV_per_atom": 229, "magnetic_order": "ferromagnetic"}, "notes_on_the_results": {"notes": ["The mean plasma frequency is 2.23 eV for the majority spin and 1.22 eV for the minority spin, which add in squares. In these sums the two spins have 0.74 and 0.05 states per eV and atom, with root-mean-square velocities of 2.07 and 4.16 × 10⁵ m/s. With one relaxation time, the current's spin polarisation is 54%, in favour of the majority spin."]}, "run_times": {"this_property": ["r²SCAN single point with band energies, 6 runs (3 atoms, 16×16×16 k-mesh, spin-polarised): from 20 s (bands at 56 k-points) to 33 s (bands at 320 k-points) on 4 vCPUs (AMD EPYC), summing to 2.6 min.", "r²SCAN single point with band energies (3 atoms, 16×16×16 k-mesh, bands at 816 k-points, spin-polarised): 14 s on 16 vCPUs (AMD EPYC).", "BoltzTraP2, band interpolation and Boltzmann transport, 4 runs (3 atoms, 6 bands): from 7 s (56 irreducible k-points) to 16 s (816 irreducible k-points) on 4 vCPUs (AMD EPYC), summing to 37 s.", "Together these used 17 vCPU-minutes."]}}